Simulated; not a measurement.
{"formula": "Mg2AlSn", "space_group": "I4/mmm", "property": "Mössbauer parameters", "of": {"nucleus": "119Sn"}, "method": {"name": "r²SCAN", "program": "dft", "known_error": "In our tests its isomer shifts missed 27 measured ones by 0.12 mm/s on average, and its splittings were typically a quarter off, and too large for tin(II)."}, "notes": ["The parameters are for atoms at rest. Velocities are for the γ ray of 23.87 keV. The splitting has the sign of eQVzz, for the excited level's tabulated quadrupole moment Q of −132 mb (Stone, IAEA, INDC(NDS)-0833, 2021).", "The isomer shift is against CaSnO₃ or SnO₂, from the density at the nucleus by a straight line that is fitted to the measured shifts of 27 sites. How well it ranks similar crystals hasn't been tested.", "Spin–orbit coupling is left out, which can move the gradients at and beside Sn. In our tests it moved some heavy elements' by next to nothing, and Bi's in Bi₂Se₃ by over half."], "structure": {"cell": {"a": 4.398, "c": 8.66}, "sites": [["Mg", "4d", 0, 0.5, 0.25], ["Al", "2a", 0, 0, 0], ["Sn", "2b", 0, 0, 0.5]], "relaxed_in": "r²SCAN", "starting_structure": "a calculated one from the Alexandria database"}, "values": {"sites": {"Sn": {"isomer_shift_mm_per_s": 2.15, "quadrupole_splitting_mm_per_s": 0.27, "Vzz_1e21_V_per_m2": -3.2, "asymmetry": 0, "Vzz_axis": "along c"}}}, "ground_state": {"method": "r²SCAN", "program": "dft", "energy_above_hull_meV_per_atom": 170, "magnetic_order": "none"}, "notes_on_the_results": {"notes": ["At Sn, a coarser mesh of k-points changes the quadrupole splitting by 0.02 mm/s.", "By Löwdin's projections, Sn's valence shell holds 1.60 s and 3.43 p electrons, of which the p orbital along the axis of Vzz holds 1.32 electrons, and the two across it 1.06 each on average. These counts move charge from anions to cations, so they compare only between sites with like neighbours, and to about 0.03 electron. In our tests such counts followed large changes of a gradient, but not always those of about 10%. In a few test crystals an s electron was worth about +3.6 mm/s of shift, and a p electron −0.4."]}, "run_times": {"this_property": ["r²SCAN single point with electric field gradients (4 atoms, 11,664 k-points): 11 s on 16 vCPUs (Intel Xeon).", "r²SCAN single point with electric field gradients (4 atoms, 4,800 k-points): 13 s on 4 vCPUs (Intel Xeon).", "r²SCAN single point (4 atoms, 15×15×15 k-mesh): 17 s on 4 vCPUs (Intel Xeon).", "Together these used 4.9 vCPU-minutes."]}}